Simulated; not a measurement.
{"formula": "C16H14F2N2O2", "space_group": "P-1", "property": "orbital make-up of the electronic states", "method": {"name": "r²SCAN+rVV10, with Löwdin's projections of the states", "program": "our DFT code", "known_error": "In our tests on 61 crystals, our DFT code and VASP agreed within 0.05 eV on a centre and 1 point on a share nine times in ten, but another choice of orbitals often changes a share by 10 to 60% of itself, and typically moves a centre by 0.1 eV, or by 0.3 for an early metal's d and 0.7 for a metal's p."}, "notes": ["Our DFT code projects the states on free atoms' orbitals, made orthogonal by Löwdin's method, and our own script averages over energy, so counts and shares are approximate.", "A shell's centre is the mean energy of the middle 80% of its filled states, over all its element's atoms, and its marks are the means around their 10% and 90% points. Its count includes its share of the bonds, so a formally empty shell has one too.", "Energies are from the valence-band top, and states are counted down to −12 eV. A shell may have gaps between its marks, so its centre is a mean and needn't be a level. Weight in a distant band can pull a mark far out, and the centre too.", "The shares of the highest filled and the lowest empty state are means over any states that are degenerate with them. Those within 0.3 eV can differ, since a flatter band nearby can outweigh that state.", "The rest of the states lies in shells that aren't named, such as most elements' outer s, or in no orbital, as between the atoms.", "The remaining notes are on the crystal's structure and ground state.", "In a crystal of molecules, the gap in r²SCAN+rVV10 was typically 35 to 45% narrower than by G₀W₀ in our tests."], "caution": "Some of these results are doubtful; see the notes after them.", "structure": {"cell": {"a": 4.991, "b": 11.275, "c": 12.035, "alpha": 87.4, "beta": 89.43, "gamma": 78.43}, "sites": [["C", "2i", 0.0193, 0.4743, 0.3501], ["C", "2i", 0.0157, 0.3235, 0.0778], ["C", "2i", 0.0652, 0.1523, 0.961], ["C", "2i", 0.0967, 0.5763, 0.7478], ["C", "2i", 0.1217, 0.78, 0.1134], ["C", "2i", 0.1328, 0.2031, 0.0575], ["C", "2i", 0.1753, 0.6098, 0.9961], ["C", "2i", 0.2445, 0.6613, 0.0916], ["C", "2i", 0.2391, 0.1276, 0.6255], ["C", "2i", 0.2468, 0.141, 0.2626], ["C", "2i", 0.251, 0.1141, 0.5113], ["C", "2i", 0.3308, 0.129, 0.139], ["C", "2i", 0.3885, 0.2027, 0.6749], ["C", "2i", 0.4149, 0.1762, 0.4461], ["C", "2i", 0.4328, 0.7493, 0.5048], ["C", "2i", 0.4465, 0.7363, 0.3906], ["H", "2i", 0.0207, 0.5775, 0.5749], ["H", "2i", 0.0901, 0.4324, 0.6411], ["H", "2i", 0.1142, 0.0775, 0.6756], ["H", "2i", 0.1555, 0.0591, 0.9452], ["H", "2i", 0.1381, 0.0549, 0.4726], ["H", "2i", 0.1732, 0.8209, 0.1877], ["H", "2i", 0.2386, 0.4706, 0.3431], ["H", "2i", 0.2645, 0.5169, 0.9784], ["H", "2i", 0.2891, 0.3797, 0.1872], ["H", "2i", 0.3057, 0.7025, 0.557], ["H", "2i", 0.328, 0.678, 0.353], ["H", "2i", 0.392, 0.608, 0.1493], ["H", "2i", 0.3757, 0.2132, 0.764], ["H", "2i", 0.3765, 0.8272, 0.704], ["O", "2i", 0.018, 0.1265, 0.2901], ["O", "2i", 0.3422, 0.5776, 0.7553], ["N", "2i", 0.0891, 0.3775, 0.174], ["N", "2i", 0.441, 0.1634, 0.3303], ["F", "2i", 0.3614, 0.0083, 0.1194], ["F", "2i", 0.4145, 0.8439, 0.8767]], "relaxed_in": "r²SCAN+rVV10", "starting_structure": "a measured one from the Crystallography Open Database"}, "values": {"filled_shells": {"C 2p": {"electrons_per_atom": 2.7, "centre_eV": -4.85, "lower_mark_eV": -9.4, "upper_mark_eV": -0.9}, "H 1s": {"electrons_per_atom": 0.7, "centre_eV": -5.75, "lower_mark_eV": -9.7, "upper_mark_eV": -3.1}, "O 2p": {"electrons_per_atom": 4.7, "centre_eV": -3.25, "lower_mark_eV": -6.8, "upper_mark_eV": -0.8}, "N 2p": {"electrons_per_atom": 3.8, "centre_eV": -5.96, "lower_mark_eV": -10.4, "upper_mark_eV": -1.0}, "F 2p": {"electrons_per_atom": 5.2, "centre_eV": -5.77, "lower_mark_eV": -9.0, "upper_mark_eV": -3.8}}, "shares_within_0.3_eV_of_the_valence_band_top_percent": {"C 2p": 70, "N 2p": 19, "O 2p": 10, "the rest": 1}, "shares_within_0.3_eV_of_the_conduction_band_bottom_percent": {"C 2p": 79, "O 2p": 9, "F 2p": 2, "H 1s": 2, "N 2p": 2, "the rest": 6}, "shares_of_the_highest_filled_state_percent": {"C 2p": 71, "N 2p": 19, "O 2p": 9, "the rest": 1}, "shares_of_the_lowest_empty_state_percent": {"C 2p": 74, "O 2p": 12, "F 2p": 3, "N 2p": 2, "H 1s": 2, "the rest": 7}}, "ground_state": {"method": "r²SCAN+rVV10", "program": "our DFT code", "energy_above_hull_meV_per_atom": 238, "magnetic_order": "none"}, "notes_on_the_results": {"notes": ["What a shell has below the lowest energy that is counted, as in the 2s bands of N, O and F, is left out, so its count can be short. That limit may run through a band here, so the marks and centres of N 2p may depend on it."]}, "run_times": {"this_property": ["Our DFT code, r²SCAN+rVV10 single point with density of states (72 atoms, 45 k-points, 300-point k-mesh for the density of states): 5.7 min on 16 vCPUs (Intel Xeon)."]}}